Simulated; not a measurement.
{"formula": "C10H10LiNO3", "space_group": "C2", "property": "Bader charges", "method": {"name": "r²SCAN+rVV10, with Bader's analysis of the density", "program": "our DFT code", "known_error": "In our tests on over 100 crystals, our DFT code's and VASP's mean charges of an element differed by 0.01 e in the median, and by about 0.3 e at most, in perchlorates, where our DFT code's match a calculation with all the electrons."}, "notes": ["Sites are numbered by element in the order of the structure's list, and are given only where an element's atoms differ by 0.05 e or more.", "A Bader charge is not an oxidation state: in a salt it's usually smaller, and in an alloy it also counts how the atoms share the space.", "Our own script averages the atoms' charges, and gives any maximum of the density on a bond between two like atoms of a non-metal or metalloid to those atoms.", "The remaining notes are on the crystal's structure and ground state.", "The gap in r²SCAN+rVV10 is typically 20 to 30% too narrow, by our tests."], "values": {"mean_charges_e": {"Li": 0.9, "C": 0.33, "O": -1.31, "N": -1.3, "H": 0.1}, "charges_of_unlike_sites_e": {"C1": -0.03, "C2": 0.34, "C3": 1.78, "C4": -0.07, "C5": -0.04, "C6": 0.62, "C7": -0.06, "C8": -0.06, "C9": -0.01, "C10": 0.84, "O1": -1.31, "O2": -1.27, "O3": -1.35, "H1": 0.1, "H2": 0.02, "H3": 0.07, "H4": 0.01, "H5": 0.04, "H6": 0.03, "H7": 0.53, "H8": 0.09, "H9": 0.07, "H10": 0.05}, "mean_basin_volumes_Å3": {"Li": 3.1, "C": 9.3, "O": 17.4, "N": 13.1, "H": 6.1}}, "structure": {"cell": {"a": 14.362, "b": 5.045, "c": 13.557, "beta": 112.73}, "sites": [["Li", "4c", 0.1913, 0.0058, 0.01], ["C", "4c", 0.0045, 0.2224, 0.7492], ["C", "4c", 0.0043, 0.3752, 0.1583], ["C", "4c", 0.0959, 0.5121, 0.9105], ["C", "4c", 0.127, 0.7083, 0.626], ["C", "4c", 0.1297, 0.524, 0.549], ["C", "4c", 0.154, 0.6041, 0.2873], ["C", "4c", 0.1943, 0.6949, 0.7305], ["C", "4c", 0.2018, 0.3278, 0.5792], ["C", "4c", 0.2271, 0.8093, 0.3145], ["C", "4c", 0.2297, 0.9953, 0.2347], ["O", "4c", 0.0952, 0.7571, 0.9217], ["O", "4c", 0.166, 0.9824, 0.138], ["O", "4c", 0.1716, 0.3619, 0.9506], ["N", "4c", 0.0844, 0.5733, 0.1921], ["H", "4c", 0.0219, 0.2341, 0.1064], ["H", "4c", 0.0239, 0.3532, 0.6958], ["H", "4c", 0.0637, 0.0756, 0.7824], ["H", "4c", 0.0652, 0.1162, 0.2963], ["H", "4c", 0.0709, 0.8655, 0.6022], ["H", "4c", 0.075, 0.5366, 0.4675], ["H", "4c", 0.0871, 0.7145, 0.1378], ["H", "4c", 0.1556, 0.4659, 0.3493], ["H", "4c", 0.1926, 0.8372, 0.7898], ["H", "4c", 0.2055, 0.1828, 0.5214]], "relaxed_in": "r²SCAN+rVV10", "starting_structure": "a measured one from the Crystallography Open Database"}, "ground_state": {"method": "r²SCAN+rVV10", "program": "our DFT code", "energy_above_hull_meV_per_atom": 158, "magnetic_order": "none"}, "notes_on_the_results": {"notes": ["The remaining notes are on the crystal's structure and ground state.", "Its volume ends 5% smaller than in the measured structure from which it began. The calculation leaves out thermal and zero-point expansion."]}, "run_times": {"this_property": ["Our DFT code, r²SCAN+rVV10 single point with Bader charges (50 atoms, 120 k-points): 53 s on 16 vCPUs (AMD EPYC)."]}}